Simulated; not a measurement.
{"formula": "CdAlIO6", "space_group": "P-31c", "property": "lattice thermal conductivity", "of": {"temperature_K": 300}, "method": {"name": "the phonons' Boltzmann equation with three-phonon, four-phonon and isotope scattering, and wave-like tunnelling between branches, on forces from r²SCAN", "program": "The DFT code, phono3py 4.13 and FourPhonon 1.3, with our own scripts for the force constants", "known_error": "In our test of r²SCAN near 300 K on 44 crystals that are bonded in three dimensions, it lay typically 13% above single crystals' measured values and 50% above polycrystals', and one in ten was off by a factor of 2."}, "notes": ["The crystal is taken as perfectly ordered, and any mixing of its elements on one kind of site, as in a solid solution, would usually lower the conductivity, and greatly if their masses differ widely.", "The conductivity is a mean over directions, for the perfect lattice as it is at 0 K, whether or not that survives to this temperature.", "The force constants were fitted to the forces in 78 randomly displaced supercells, with Born charges found by perturbation theory with r²SCAN.", "The strongest bonds set the cubic forces' share, which says little of a loosely held atom.", "The carriers' medians are weighted by the heat that each mode carries, and that of the free path needn't be the product of the other two. These medians follow whichever modes still carry the heat, so more scattering can raise them.", "Branches are counted from the lowest at each wavevector.", "The phonons' mesh has 405 wavevectors, and a listed mode's share of the heat is that of all its equivalent wavevectors together. The modes nearest Γ also stand for the longer waves that the mesh misses, so their shares, and those of the lowest frequencies, depend on the mesh.", "Tunnelling between branches is in the conductivity, and is left out of the shares of the heat and of the medians.", "Wavevectors q are in the reciprocal axes of the conventional cell.", "The values leave out spin–orbit coupling.", "The remaining notes are on the crystal's structure and ground state.", "The gap in r²SCAN is typically 20 to 30% too narrow, by our tests."], "values": {"conductivity_W_per_m_K": 8.2, "conductivity_by_axis_W_per_m_K": {"a": 9.7, "b": 9.7, "c": 5.3}, "isotopically_pure_conductivity_W_per_m_K": 8.3, "conductivity_in_100_nm_grains_W_per_m_K": 5.6, "conductivity_by_axis_within_one_100_nm_grain_W_per_m_K": {"a": 6.8, "b": 6.8, "c": 3.4}, "frequency_below_which_heat_is_carried_in_100_nm_grains_cm-1": {"50%": 90, "90%": 312}, "percent_of_heat_by_the_lowest_three_branches_in_100_nm_grains": 48, "lattice_thermal_diffusivity_mm2_per_s": 3.3, "isochoric_heat_capacity_MJ_per_m3_K": 2.49, "heat_carriers": {"median_free_path_nm": 35, "median_speed_km_per_s": 3.0, "median_lifetime_ps": 11, "percent_of_heat_capacity_that_carries_half_the_heat": 1.5}, "frequency_below_which_heat_is_carried_cm-1": {"50%": 70, "90%": 225}, "percent_of_heat_by_frequency_cm-1": {"0 to 50": 18, "50 to 100": 50, "100 to 150": 13, "150 to 200": 7, "200 to 250": 3, "250 to 300": 2, "300 to 350": 2, "350 to 400": 2, "over 400": 4}, "percent_of_heat_by_branch": {"1": 17, "2": 20, "3": 24, "4": 5, "5": 7, "6": 2, "7 to 54": 26}, "modes_that_carry_the_most_heat": [{"branch": 3, "at": "q = (1/9, 0, 0)", "equivalent_wavevectors": 6, "frequency_cm-1": 60, "speed_km_per_s": 6.6, "lifetime_ps": 32, "percent_of_heat": 9.6}, {"branch": 3, "at": "q = (1/9, 0, 1/5)", "equivalent_wavevectors": 12, "frequency_cm-1": 66, "speed_km_per_s": 6.1, "lifetime_ps": 16, "percent_of_heat": 6.4}, {"branch": 1, "at": "q = (1/9, 0, 1/5)", "equivalent_wavevectors": 12, "frequency_cm-1": 36, "speed_km_per_s": 3.2, "lifetime_ps": 31, "percent_of_heat": 3.7}, {"branch": 3, "at": "q = (0, 0, 1/5)", "equivalent_wavevectors": 2, "frequency_cm-1": 35, "speed_km_per_s": 5.1, "lifetime_ps": 67, "percent_of_heat": 3.3}, {"branch": 2, "at": "q = (1/9, 0, 1/5)", "equivalent_wavevectors": 12, "frequency_cm-1": 37, "speed_km_per_s": 3.5, "lifetime_ps": 22, "percent_of_heat": 3.1}, {"branch": 2, "at": "q = (1/9, 0, 0)", "equivalent_wavevectors": 6, "frequency_cm-1": 33, "speed_km_per_s": 3.7, "lifetime_ps": 29, "percent_of_heat": 2.8}, {"branch": 5, "at": "q = (1/9, 0, 2/5)", "equivalent_wavevectors": 12, "frequency_cm-1": 84, "speed_km_per_s": 4.9, "lifetime_ps": 9.6, "percent_of_heat": 2.1}, {"branch": 2, "at": "q = (1/9, 0, 2/5)", "equivalent_wavevectors": 12, "frequency_cm-1": 53, "speed_km_per_s": 3.0, "lifetime_ps": 23, "percent_of_heat": 1.8}], "heat_capacity_weighted_anharmonic_linewidth_percent_of_frequency": 1.0, "cubic_forces_at_classical_thermal_displacements_percent_of_harmonic": 12, "four_phonon_percent_of_heat_carrying_phonons_scattering": 6, "tunnelling_percent_of_conductivity": 3}, "structure": {"cell": {"a": 5.004, "c": 9.73}, "sites": [["Cd", "2b", 0, 0, 0], ["Al", "2c", "1/3", "2/3", 0.25], ["I", "2d", "2/3", "1/3", 0.25], ["O", "12i", 0.0034, 0.3732, 0.643]], "relaxed_in": "r²SCAN", "starting_structure": "a calculated one from the Alexandria database"}, "ground_state": {"method": "r²SCAN", "program": "dft", "energy_above_hull_meV_per_atom": 0, "magnetic_order": "none"}, "notes_on_the_results": {"notes": ["The conductivity would be 7% higher without four-phonon scattering, and 1% lower in the relaxation-time approximation.", "Our own correction for the longest sound waves, which phono3py's mesh samples poorly, gives 13% of the conductivity.", "The grains' walls are taken to scatter every phonon. The conductivity in grains includes 0.25 W/(m K) of tunnelling, which was calculated again with the walls' scattering added to the modes' widths. The values by axis within one grain include tunnelling.", "By the fitted force constants, the lowest optical mode at Γ is 76 cm⁻¹, moving the atoms mostly perpendicular to c, with 51% of its kinetic energy on I, 38% on O and 11% on Al; and the lowest mode of the waves that double the cell, at A, is 46 cm⁻¹, moving the atoms mostly perpendicular to c, with 37% of its kinetic energy on I, 28% on O and 27% on Cd. A mode can be low because its atoms are heavy, so these shares needn't show which atom is held most loosely.", "A separate calculation of its harmonic spectrum, by frozen waves, found no imaginary mode at its own wavevectors."]}, "run_times": {"this_property": ["Drawing of randomly displaced supercells: 2 s on 4 vCPUs (AMD EPYC).", "r²SCAN single point, 76 runs: from 6 s (72 atoms, 6 k-points) to 35 s (90 atoms, 2×2×2 k-mesh) on 16 vCPUs, summing to 21 min.", "r²SCAN single point, 6 runs (54 atoms, 6 k-points): 33 to 63 s each on 4 vCPUs (Intel Xeon), summing to 4.4 min.", "r²SCAN DFPT permittivity and Born charges with their ground state (18 atoms, 75 k-points, further k-points of its own for the field's response): 25 s on 16 vCPUs (Intel Xeon).", "phono3py and FourPhonon, phonon Boltzmann transport with three-phonon scattering and randomly sampled four-phonon processes, after a fit of force constants to given forces (18 atoms, 405 three-phonon q-points): 3.3 min on 16 vCPUs (Intel Xeon).", "Together these used 6.8 vCPU-hours."]}}